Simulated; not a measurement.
{"material": "amorphous Nb₃₅Ti₇Te₅₈ oxide", "nominal_atomic_percent": {"Nb": 11.02, "O": 68.5, "Te": 18.27, "Ti": 2.2}, "how_its_cells_were_made": "The learned potential PET-MAD-S 1.6 cooled 6 melts of about 100 atoms (starting temperature 3100 to 3800 K) at 69 to 83 K/ps, with its pressure corrected to DFT's, to 45% of their starting temperature, and then to 300 K in a few ps. VASP, in r²SCAN+rVV10 without spin, then relaxed each glass's atoms and volume at 0 K. Springs kept the hot anions from pairing. So fast a quench leaves more disorder than a real glass has, and the composition may really crystallise or unmix.", "cell": "Number 3 of 6. One cell's values scatter about the glass's.", "atoms_in_the_cell": {"Nb": 12, "O": 70, "Te": 18, "Ti": 2}, "structure": {"method": "A learned potential's quench, last relaxed in r²SCAN+rVV10 by our DFT code.", "cubic_cell_side_angstrom": 11.548, "positions_angstrom": {"Nb": [[8.49, 9.54, 5.82], [5.23, 10.03, 7.09], [5.28, 6.92, 4.62], [9.23, 10.32, 10.87], [1.49, 9.33, 1.44], [10.53, 9.33, 8.03], [2.16, 7.81, 7.47], [2.86, 5.12, 5.62], [4.75, 9.3, 1.74], [8.69, 2.78, 2.84], [6.08, 0.12, 4.01], [1.49, 0.7, 8.05]], "O": [[2.29, 5.94, 7.34], [0.36, 10.76, 8.01], [6.95, 2.74, 10.43], [1.93, 5.58, 11.53], [5.3, 1.56, 5.31], [5.14, 10.52, 5.17], [5.01, 6.58, 8.68], [7.91, 8.83, 11.05], [2.56, 0.77, 6.58], [10.95, 3.86, 10.4], [4.49, 5.23, 1.16], [2.75, 11.24, 9.19], [1.14, 8.68, 5.97], [9.25, 9.91, 1.41], [4.51, 9.83, 11.44], [5.19, 0.6, 10.39], [2.83, 8.06, 9.35], [6.01, 10.47, 2.47], [10.53, 3.55, 3.28], [8.05, 4.2, 4.01], [5.44, 2.68, 1.07], [9.65, 1.02, 2.3], [3.19, 7.32, 5.47], [3.38, 3.4, 6.09], [9.18, 8.3, 7.25], [1.48, 8.32, 3.27], [8.64, 8.19, 4.53], [4.26, 3.67, 10.23], [5.46, 9.19, 8.92], [3.11, 7.87, 1.06], [6.86, 6.49, 3.66], [2.94, 3.09, 2.42], [2.95, 1.53, 11.43], [0.65, 2.47, 1.02], [3.18, 10.16, 2.32], [0.43, 7.98, 8.22], [9.91, 1.78, 5.16], [8.26, 5.85, 6.09], [10.71, 11.36, 11.21], [5.97, 7.85, 1.16], [4.52, 1.02, 2.91], [3.48, 9.22, 7.08], [2.76, 2.3, 8.6], [7.04, 1.77, 3.28], [11.5, 1.84, 7.28], [4.93, 0.2, 7.61], [7.77, 10.99, 4.58], [7.17, 10.14, 7.05], [7.87, 0.12, 10.97], [10.14, 6.18, 0.11], [9.28, 10.46, 8.94], [0.74, 1.6, 9.93], [4.21, 5.39, 4.21], [0.32, 8.09, 0.68], [1.99, 10.43, 0.06], [9.61, 1.65, 9.27], [0.92, 1.62, 3.81], [7.14, 4.87, 8.23], [1.41, 4.93, 4.67], [8.74, 3.06, 7.31], [5.92, 8.07, 6.06], [7.47, 6.21, 11.03], [5.73, 2.7, 7.7], [10.49, 8.71, 10.09], [4.54, 8.19, 3.45], [10.1, 10.35, 6.23], [10.11, 6.15, 9.14], [8.43, 3.53, 1.29], [5.61, 5.65, 6.33], [0.29, 10.68, 2.24]], "Te": [[4.59, 7.94, 10.02], [6.8, 1.04, 9.65], [8.65, 6.09, 4.29], [10.02, 10.82, 2.85], [9.66, 1.37, 7.29], [7.79, 7.49, 0.79], [4.86, 2.85, 2.88], [5.7, 4.08, 11.34], [2.78, 5.99, 1.54], [10.66, 1.9, 10.91], [2.5, 9.0, 4.67], [9.33, 4.93, 10.33], [2.37, 3.01, 10.31], [6.99, 3.73, 6.69], [1.84, 1.51, 2.05], [11.49, 7.09, 10.52], [11.42, 2.9, 4.78], [6.65, 6.69, 7.62]], "Ti": [[3.49, 11.35, 10.76], [4.28, 1.83, 6.74]]}}, "density": {"method": "The volume that VASP's r²SCAN+rVV10 gave after the learned potential's quench.", "known_error": "It was 4% from the measured density (root mean square) in 45 oxide glasses and dense films.", "g_per_cm3": 4.99}, "thermal_conductivity": {"method": "Calculated by the harmonic theory of Allen and Feldman, in r²SCAN+rVV10 without spin, by our plane-wave PAW DFT code. That relaxed the cell's atoms again at its volume, to 0.003 eV/Å, and found its force constants by perturbation theory, at 500 eV and Γ. They were interpolated to 4×4×4 wavevectors, with the long-ranged forces of the Born charges. A mode's diffusivity sums its couplings to the others by the heat flux, and we gave that sum's delta function a Gaussian's standard deviation of 0.99 meV, which is four spacings of the lower half of the modes. The modes have Bose–Einstein statistics, and the structure is frozen at every temperature. Anharmonicity, the long free paths of sound waves, any electrons' heat and a film's interfaces are left out.", "known_error": "It usually reads low, and it failed its check on films. For about 55 bulk oxide glasses at room temperature, it gave a median 0.8 of the measured value, and 0.65 to 1.1 for eight in ten. About a quarter of those were measured as diffusivities, which we multiplied by our own heat capacities. For 19 oxide and nitride films the median was 0.8 too, but that range was 0.5 to 1.6, and it predicted the changes between one laboratory's films no better than assuming none. In–Zn and In–Ga–Zn oxides read 0.45 to 0.75, and no oxide of Hf or Zr could be checked. Other temperatures are nearly unchecked, and the cold values can be much lower still, as Si₃N₄'s was at 100 K.", "cautions": ["Some of these results are doubtful; see the notes after them."], "at_300_k_w_per_m_k": 0.586, "along_x_y_and_z_at_300_k_w_per_m_k": [0.592, 0.652, 0.515], "by_temperature_w_per_m_k": {"100 K": 0.31, "150 K": 0.418, "200 K": 0.493, "250 K": 0.547, "300 K": 0.586, "400 K": 0.636, "500 K": 0.665, "600 K": 0.682}, "notes_on_the_results": {"cautions": ["In this cell, some interpolated modes away from Γ are imaginary, and are left out."]}}, "dielectric_response": {"method": "Perturbation theory in r²SCAN+rVV10 by our DFT code, on a shifted 2×2×2 mesh, with the ions' part from the harmonic modes at Γ. One soft mode can dominate that part in a cell.", "known_error": "These weren't themselves checked against measurements. In 356 oxide cells both constants were a median 2% above those of a method in VASP, whose static constant erred by about 25% against measured oxides. That one was 1.6 to 1.8 times too high for five of nine films with much La or Zr, and only 0.4 to 0.6 of the four highest measured constants, those of Nb₂O₅, SrTa₂O₆, LaLuO₃ and a bismuth borate.", "electronic_dielectric_constant": 4.6, "static_dielectric_constant": 23.4, "mean_born_charges_e": {"Nb": 6.32, "O": -2.37, "Te": 4.39, "Ti": 5.61}}, "run_times": ["r²SCAN+rVV10 relaxation, perturbation theory with a field and Allen–Feldman sums in our DFT code (102 atoms): 617 s on 16 vCPUs (AMD EPYC)."]}